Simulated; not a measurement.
{"formula": "Nb3Se4S2", "space_group": "P3m1", "property": "Bader charges", "method": {"name": "r²SCAN+rVV10, with Bader's analysis of the density", "program": "our DFT code", "known_error": "In our tests on over 100 crystals, our DFT code's and VASP's mean charges of an element differed by 0.01 e in the median, and by about 0.3 e at most, in perchlorates, where our DFT code's match a calculation with all the electrons."}, "notes": ["Sites are numbered by element in the order of the structure's list, and are given only where an element's atoms differ by 0.05 e or more.", "A Bader charge is not an oxidation state: in a salt it's usually smaller, and in an alloy it also counts how the atoms share the space.", "Our own script averages the atoms' charges, and gives any maximum of the density on a bond between two like atoms of a non-metal or metalloid to those atoms.", "Electrons between the atoms, as in an electride, count as an atom's unless the density has a maximum there.", "The remaining notes are on the crystal's structure and ground state.", "r²SCAN+rVV10 can give a metal moments that are too large, or that the real one lacks, and can choose the wrong order."], "caution": "The crystal's structure or ground state is in some doubt; see the notes after the results.", "values": {"mean_charges_e": {"Nb": 1.6, "Se": -0.75, "S": -0.9}, "charges_of_unlike_sites_e": {"Nb1": 1.52, "Nb2": 1.76, "Nb3": 1.52}, "mean_basin_volumes_Å3": {"Nb": 13.5, "Se": 27.0, "S": 25.7}}, "structure": {"cell": {"a": 3.426, "c": 19.647}, "sites": [["Nb", "1a", 0, 0, 0], ["Nb", "1a", 0, 0, 0.3461], ["Nb", "1b", "1/3", "2/3", 0.6673], ["Se", "1a", 0, 0, 0.5817], ["Se", "1a", 0, 0, 0.753], ["Se", "1b", "1/3", "2/3", 0.0856], ["Se", "1b", "1/3", "2/3", 0.9142], ["S", "1b", "1/3", "2/3", 0.2682], ["S", "1b", "1/3", "2/3", 0.4241]], "relaxed_in": "r²SCAN+rVV10", "starting_structure": "a calculated one from the Alexandria database"}, "ground_state": {"method": "r²SCAN+rVV10", "program": "our DFT code", "energy_above_hull_meV_per_atom": 26, "magnetic_order": "ferromagnetic", "kind_of_order_is_decided_in_this_method": false}, "notes_on_the_results": {"notes": ["The remaining notes are on the crystal's structure and ground state.", "The magnetic order is undecided, since the lowest states are too close to rank with confidence."]}, "run_times": {"this_property": ["Our DFT code, r²SCAN+rVV10 single point with Bader charges (9 atoms, 450 k-points, spin-polarised): 49 s on 16 vCPUs (AMD EPYC)."]}}